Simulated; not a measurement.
{"formula": "Zr3NiPd2Zn3", "space_group": "P-62m", "property": "relaxed structure and formation energy", "method": {"name": "r²SCAN", "program": "dft", "known_error": "On alloys and other crystals with few anions or none in our tests, it missed measured formation enthalpies by 0.05 eV per atom and volumes by 1.5% on average. Its competing phases and elements may have used any of our builds. Put on one zero, their energies agreed within 0.13 meV per atom in nine of ten, but about one magnetic run in fifty ended in another state."}, "notes": ["A learned potential took the relaxation's first steps, and DFT finished it. No distortion of lower symmetry was looked for, except any that an order of spins or orbitals brings, so the crystal may be unstable against one.", "The hull is built from a list of measured and predicted phases of these elements, in the same method. Most of those were relaxed by a learned potential and then loosely by DFT, which in a few left the potential's cell as it was.", "In our tests the cohesive energies of 22 transition metals missed by 0.4 eV per atom on average, and a compound carries its elements' errors in proportion.", "The states at the Fermi level are averaged over about 0.1 eV.", "Our list of phases has no other structure of this formula, so none was compared."], "structure": {"cell": {"a": 7.015, "c": 3.522}, "sites": [["Zr", "3f", 0.3945, 0, 0], ["Ni", "1a", 0, 0, 0], ["Pd", "2d", "1/3", "2/3", 0.5], ["Zn", "3g", 0.7504, 0, 0.5]], "relaxed_in": "r²SCAN", "before_relaxation": {"source": "a calculated one from the Open Quantum Materials Database", "space_group": "P-62m", "cell": {"a": 7.07, "c": 3.544}, "sites": [["Zr", "3f", 0.3937, 0, 0], ["Ni", "1a", 0, 0, 0], ["Pd", "2d", "1/3", "2/3", 0.5], ["Zn", "3g", 0.7483, 0, 0.5]]}}, "values": {"formation_energy_eV_per_atom": -0.527, "energy_above_hull_meV_per_atom": 26, "cohesive_energy_eV_per_atom": 4.34, "band_gap_eV": 0.0, "states_at_fermi_level_per_eV_per_atom": 0.7, "unenhanced_sommerfeld_coefficient_mJ_per_K2_per_mol_of_atoms": 1.66, "density_g_per_cm3": 8.2, "volume_Å3_per_atom": 16.68, "magnetic_order": "none", "dimensions_of_bonding": 3, "is_polar": false, "nearest_neighbours_Å": {"Ni–Zn": 2.48, "Pd–Zn": 2.68, "Zr–Ni": 2.77}, "neighbours": {"Zr": "1 Ni at 2.77 Å, 4 Pd at 2.78 Å, 6 Zn (4 at 3.00 and 2 at 3.06 Å) and 2 Zr at 3.52 Å", "Ni": "6 Zn at 2.48 Å and 3 Zr at 2.77 Å", "Pd": "3 Zn at 2.68 Å and 6 Zr at 2.78 Å", "Zn": "2 Ni at 2.48 Å, 2 Pd at 2.68 Å, 6 Zr (4 at 3.00 and 2 at 3.06 Å) and 2 Zn at 3.03 Å"}, "shortest_distances_of_other_pairs_Å": {"Ni–Ni": 3.52, "Pd–Pd": 3.52}, "lowest_mixture_of_other_formulas": [{"formula": "ZrPdZn", "space_group": "P-62m", "share_of_atoms": 0.5, "formation_energy_eV_per_atom": -0.6, "structure_is_from": "our own calculations"}, {"formula": "Zr3Ni2PdZn3", "space_group": "P-62m", "share_of_atoms": 0.5, "formation_energy_eV_per_atom": -0.507, "structure_is_from": "OQMD"}], "energy_above_that_mixture_meV_per_atom": 26}, "notes_on_the_results": {"notes": ["The formation energy is relative to ω-Zr (lower in r²SCAN than its usual form), ferromagnetic fcc Ni, fcc Pd (ferromagnetic in r²SCAN, unlike the real metal; the moments lower that metal by about 10 meV per Pd atom) and hcp Zn.", "No lower state came from starting with parallel or opposed spins."]}, "run_times": {"relaxation_and_ground_state": ["The learned potential PET-OMat, first guess at the structure, which DFT may not use (9 atoms): 14 s on 4 vCPUs (AMD EPYC).", "r²SCAN single point, 9 runs: from 10 s (9 atoms, 250 k-points, light settings) to 45 s (18 atoms, 5×5×5 k-mesh, spin-polarised, light settings) on 4 vCPUs (AMD EPYC), summing to 3.3 min.", "r²SCAN single point, 3 runs (18 atoms, 180 k-points, spin-polarised, light settings): 28 to 36 s each on 16 vCPUs (AMD EPYC), summing to 94 s.", "r²SCAN relaxation (9 atoms, 297 k-points, 6 steps): 31 s on 4 vCPUs (AMD EPYC).", "r²SCAN relaxation (9 atoms, 686 k-points, 5 steps): 18 s on 16 vCPUs (AMD EPYC).", "r²SCAN single point with band energies (9 atoms, 396 k-points, bands at 158 k-points): 12 s on 16 vCPUs (AMD EPYC).", "Together these used 49 vCPU-minutes."]}}